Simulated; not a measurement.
{"formula": "Mg8Pt4B", "space_group": "Fd-3m", "property": "optical response and colour of a metal", "method": {"name": "r²SCAN", "program": "dft", "known_error": "In our tests on 21 metals, its reflectance near 633 nm missed the measured one by 4 percentage points in the median, but by 19 to 28 in copper, TiN and AuAl₂, and in an earlier test by 38 in VN."}, "notes": ["The spectrum is that of independent particles, without local fields or spin–orbit coupling. The free electrons' damping isn't calculated, but taken as 0.1 eV. The transitions between bands are smeared by 0.1 eV, and their lifetimes, which would smooth peaks and dips, are left out.", "A reflectance is a flat surface's at normal incidence, and the colour is that of its mirror reflection in daylight. They and ε are means over polarisations. The film is free-standing and has that mean ε, and the sunlight is AM1.5G. The sphere is far smaller than the wavelength, and a value for a range is a mean over photon energy.", "The lowest plasmon is taken as the first energy at which ε₁ rises through zero with an ε₂ under 2, or under 5 if that zero is sharp. The strongest peak of energy loss can lie far higher. Over 8 eV ε₁ often grazes zero, so the plasmon can be many eV wide, and another zero could have counted. Its energy hasn't been tested against measurement."], "structure": {"origin_choice": 2, "cell": {"a": 12.243}, "sites": [["Mg", "16c", 0, 0, 0], ["Mg", "48f", 0.4245, 0.125, 0.125], ["Pt", "32e", 0.2244, 0.2244, 0.2244], ["B", "8a", 0.125, 0.125, 0.125]], "relaxed_in": "r²SCAN", "starting_structure": "a calculated one from the Materials Project"}, "values": {"unscreened_plasma_energy_of_free_electrons_eV": 3.12, "lowest_plasmon_eV": 8.37, "interband_onset_eV": null, "reflectance_percent": {"450 nm": 62, "550 nm": 65, "633 nm": 63, "650 nm": 63}, "permittivity_at_633_nm": {"ε1": -8.4, "ε2": 21}, "interband_ε2": {"0.5 eV": 94, "0.75 eV": 94, "1 eV": 61, "1.25 eV": 32, "1.5 eV": 28, "2 eV": 20, "3 eV": 8.3, "5 eV": 4.6}, "plasmonic_quality_−ε1/ε2_at_633_nm": 0.41, "colour_CIELAB": {"L*": 84, "a*": -2, "b*": 3, "C*": 3}, "sunlight_absorbed_by_an_opaque_piece_percent": 33, "daylight_through_a_10_nm_film_percent": 24, "absorption_of_a_small_sphere_in_water_um2_per_um3": {"400 to 700 nm": 20, "700 to 1350 nm": 4.1}, "mean_interband_ε2_from_800_to_2500_nm": 60}, "ground_state": {"method": "r²SCAN", "program": "dft", "energy_above_hull_meV_per_atom": 0, "magnetic_order": "none"}, "notes_on_the_results": {"notes": ["The mean ε₁ first rises through zero at 0.30 eV, but with an ε₂ of 111 that is too damped to count as a plasmon. The lowest zero that is sharp, or has little loss, is the plasmon at 8.37 eV.", "Up to 8 eV, the mean ε₂ of the transitions between bands has a local peak of 91 at 0.6 eV. It is already over 1 at 0.3 eV, the lowest energy that is looked at, so no onset is given. A clear window, in which it stays under 1 just above the plasmon, is looked for only where the plasmon lies under 5 eV.", "The absorption of a small sphere of it in water has no strong, clear peak between 0.5 and 5 eV, but rises to 104 μm² per μm³ by 5 eV. The sphere's plasmon needs ε₁ near −3.5 and a small ε₂."]}, "run_times": {"this_property": ["r²SCAN single point with independent-particle optics (26 atoms, 5×5×5 k-mesh, 174 empty bands): 30 min on 4 vCPUs (AMD EPYC)."]}}